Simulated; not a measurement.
{"material": "amorphous SiO₂/largely crystalline HfO₂ with an oxide layer of Yb", "family": "dipole layers between amorphous silica and largely crystalline hafnia", "design": {"dopant": "Yb", "codopant": null, "share": 50}, "added_cations_1e14_per_cm2": {"Yb": 7.26}, "method": "Learned potentials made this structure. NEP89 quenched the two films, and PET-MAD relaxed them, and then, with every mass set to 25 u, melted the middle of the stack at 5000 K, held it at 3200 K for 4.5 ps, cooled it to 1400 K in 9 ps and then to 100 K, and relaxed it. r²SCAN in VASP at 420 eV (PAW, Γ point, dipole correction) then relaxed it for up to 12 steps, towards 0.12 eV/Å. Atoms tagged 0 stayed where the potentials put them, and those tagged 2 moved as one body. A threshold shift is the vacuum step of a blank, which is the same stack with a layer of HfO₂, less this stack's. The learned potential is poor for open 4f shells, so it melted Lu in place of Yb, and only the DFT relaxation tells the two apart. There Yb is trivalent, with its 4f electrons held in the core, so their levels are left out of the gap. Our DFT code has no PAW file of Eu, Gd or Yb with 4f in the core, so VASP calculated these cells. The undoped ones are our DFT code's.", "check_against_measurements": "This method missed its check: for six elements, differences between mean shifts were 0.32 V off, where 0.25 was allowed and predicting no change gives 0.44. That supports a large change's direction, and not its size. The other quantities are unchecked. No measured shift was compared for Yb.", "limits": "There is no silicon channel, gate metal or fixed charge, and the layer was put at the interface by hand. The potentials have no explicit long-range electrostatics. PET-MAD's energies favour large dipoles more than r²SCAN's do, so it probably exaggerates differences between layers. The slab's free faces can set its gap. The melt's height is fixed by an assumed volume for each oxide, which the added thickness mostly repeats.", "note": "This is one small glass. Its step scatters from glass to glass by 0.6 to 1.2 V, depending on the layer, so only the mean of many is a prediction. A state's shares are of its weight inside VASP's PAW spheres, and another division would give other shares.", "zero_of_the_shifts": "The blank only adds HfO₂ to HfO₂, which should shift nothing, yet its vacuum step lies 0.26 ± 0.05 V from that of the stack with no layer, for an unknown cause. So the zero of these shifts is unsure by about that much, and those from the blank were mostly more negative than the measured ones.", "threshold_shift_of_all_cells_V": {"mean": -0.272, "standard_error": 0.088, "cells": 127, "mean_from_the_stack_with_no_layer": -0.004}, "r2SCAN": {"vacuum_step_hafnia_less_silica_eV": -0.808, "slab_gap_eV": 4.05, "highest_filled_state_shares": {"Si": 0.0, "O": 0.92, "Hf": 0.04, "Yb": 0.04}, "lowest_empty_state_shares": {"Si": 0.0, "O": 0.15, "Hf": 0.82, "Yb": 0.03}, "threshold_shift_V": -0.736, "largest_force_left_eV_per_angstrom": 0.879, "dopants": {"Yb": {"effective_coordination_number": 4.65, "oxygen_bond_angstrom": 2.158, "share_of_its_oxygens_on_Si": 0.43, "share_of_its_oxygens_on_Hf": 0.5}}, "Si_O_Si_bridges": 43, "oxygens_on_one_Si": 10, "O_O_bonds": 0}, "structure_from_the_learned_potentials": {"cell_angstrom": [10.5, 10.5, 29.0], "elements": "Si O Si Si Si O O O O Si O O Si O O O O O Si O O Si O O Si Si O Si O Si O O O O Si O O Si O Si O O O Si Si O Si Si Si O Si O O O Si O O O O O O O O Si O O O O O Si O O Hf O Hf O O O O O O Hf O O O Hf Hf O Hf O O Hf Hf Hf O O Hf O Hf O O Hf Hf Hf O Hf O O O Hf O O Hf Hf Hf O O O O O O Hf O O Hf O O O O O O O O O O Hf O O Hf Hf O O O O Yb Yb O Yb O O Yb Yb O O Yb O O O O O Yb O Yb O", "tags": "00001001110001000001110011011001110110111000011011000011100110111100100022121212221221212222211121112112212222112212212112211122222111111211111111111111111111111111", "positions_angstrom": [[8.664, 9.329, 6.226], [10.185, 8.838, 6.165], [7.684, 6.596, 6.079], [7.259, 2.282, 8.505], [7.484, 8.291, 11.783], [2.057, 10.131, 6.147], [5.978, 1.662, 7.711], [2.493, 5.424, 10.93], [4.042, 6.724, 12.434], [2.8, 2.327, 9.136], [9.453, 3.037, 5.232], [3.985, 9.291, 7.622], [4.941, 5.082, 6.252], [9.965, 10.218, 9.493], [10.035, 4.465, 7.481], [1.264, 8.725, 8.211], [8.048, 9.364, 7.746], [1.68, 3.224, 8.278], [7.469, 8.053, 8.546], [4.744, 7.279, 14.757], [3.681, 7.391, 9.734], [3.289, 10.448, 10.856], [6.226, 5.941, 5.736], [8.746, 0.332, 5.616], [5.236, 4.373, 9.173], [3.858, 6.254, 10.876], [8.416, 2.32, 7.39], [9.535, 1.049, 10.312], [4.098, 3.267, 9.259], [5.539, 1.998, 6.165], [4.389, 0.881, 5.895], [0.154, 6.038, 12.259], [0.159, 7.865, 10.453], [7.931, 1.497, 9.808], [3.386, 0.126, 6.936], [3.674, 10.103, 12.376], [0.282, 4.891, 9.87], [2.026, 5.938, 6.1], [6.822, 9.712, 12.079], [5.412, 6.548, 13.474], [6.713, 3.673, 9.153], [6.88, 1.986, 5.243], [7.811, 8.13, 5.478], [4.512, 8.522, 8.923], [0.859, 4.606, 8.395], [2.964, 1.555, 10.614], [3.348, 0.163, 13.908], [1.22, 8.806, 6.589], [0.988, 4.988, 11.301], [5.124, 5.333, 10.467], [9.922, 4.499, 5.852], [8.8, 5.603, 5.457], [1.813, 5.718, 7.7], [5.887, 7.891, 8.405], [10.45, 7.689, 12.063], [0.198, 2.091, 10.449], [6.562, 7.193, 12.527], [4.932, 5.23, 7.856], [3.539, 5.602, 5.634], [1.881, 9.764, 10.499], [3.076, 9.388, 14.922], [0.9, 5.006, 5.336], [4.528, 9.796, 9.994], [0.684, 9.151, 9.638], [7.718, 8.06, 10.151], [8.955, 8.115, 12.446], [4.967, 3.49, 5.941], [1.839, 7.519, 5.846], [1.065, 8.338, 12.966], [8.409, 1.913, 5.818], [7.998, 6.759, 7.694], [3.024, 1.074, 8.18], [6.155, 5.393, 22.242], [7.267, 3.643, 21.952], [4.477, 0.293, 19.592], [9.988, 0.141, 21.754], [0.672, 5.366, 20.0], [7.598, 1.894, 23.766], [3.246, 0.281, 17.977], [4.789, 1.891, 23.718], [9.987, 3.636, 21.75], [3.491, 0.14, 23.341], [1.058, 3.795, 12.366], [2.019, 0.14, 21.949], [7.269, 0.145, 21.952], [9.021, 6.671, 16.406], [0.904, 1.89, 22.231], [5.793, 7.823, 18.129], [0.905, 8.89, 22.233], [2.347, 8.891, 23.763], [2.346, 1.893, 23.757], [8.743, 3.64, 23.339], [0.905, 5.389, 22.232], [9.846, 3.583, 19.549], [0.703, 1.92, 20.107], [7.174, 5.74, 16.574], [6.156, 8.895, 22.24], [8.458, 3.619, 17.814], [9.958, 6.99, 19.584], [5.866, 5.656, 20.082], [4.739, 0.143, 21.758], [4.4, 7.099, 19.484], [7.181, 5.349, 18.562], [8.742, 0.143, 23.34], [7.6, 5.392, 23.768], [7.367, 9.11, 17.594], [10.041, 1.891, 23.71], [4.79, 5.392, 23.716], [2.018, 7.14, 21.95], [6.153, 1.894, 22.241], [4.095, 8.931, 20.05], [9.032, 5.33, 14.862], [3.492, 7.14, 23.342], [3.489, 3.64, 23.341], [9.981, 0.111, 19.601], [9.986, 7.139, 21.75], [4.789, 8.89, 23.713], [0.443, 8.794, 20.043], [2.346, 5.39, 23.762], [8.669, 5.235, 19.901], [5.86, 1.922, 20.127], [8.745, 7.141, 23.341], [7.599, 8.897, 23.767], [8.287, 7.176, 18.364], [2.033, 1.838, 18.428], [3.266, 7.129, 17.765], [4.738, 7.141, 21.757], [10.041, 5.389, 23.707], [4.738, 3.641, 21.758], [2.018, 3.642, 21.945], [10.041, 8.886, 23.709], [6.109, 9.551, 15.968], [8.402, 9.577, 19.241], [8.622, 8.496, 16.1], [3.292, 1.932, 20.024], [7.006, 2.016, 18.35], [3.296, 5.388, 19.722], [7.267, 7.144, 21.957], [6.419, 0.942, 15.348], [4.342, 3.682, 19.67], [4.71, 0.925, 14.324], [8.688, 1.835, 19.561], [0.563, 3.388, 17.874], [6.231, 2.586, 16.344], [0.385, 4.684, 14.261], [4.327, 8.6, 16.557], [8.046, 0.8, 16.839], [9.77, 2.074, 16.624], [9.15, 0.769, 11.895], [10.343, 2.663, 14.674], [2.586, 7.468, 14.095], [0.47, 1.798, 12.758], [5.911, 3.771, 18.447], [5.812, 5.04, 13.782], [7.102, 1.168, 12.03], [0.359, 0.673, 17.82], [6.034, 0.173, 18.332], [1.721, 5.92, 15.234], [0.12, 6.509, 17.676], [3.146, 3.465, 17.956], [2.003, 5.382, 17.905], [7.364, 1.99, 13.905], [7.112, 4.179, 15.104], [2.052, 1.065, 13.763]]}, "structure_after_r2SCAN": {"cell_angstrom": [10.5, 10.5, 29.0], "elements": "Si O Si Si Si O O O O Si O O Si O O O O O Si O O Si O O Si Si O Si O Si O O O O Si O O Si O Si O O O Si Si O Si Si Si O Si O O O Si O O O O O O O O Si O O O O O Si O O Hf O Hf O O O O O O Hf O O O Hf Hf O Hf O O Hf Hf Hf O O Hf O Hf O O Hf Hf Hf O Hf O O O Hf O O Hf Hf Hf O O O O O O Hf O O Hf O O O O O O O O O O Hf O O Hf Hf O O O O Yb Yb O Yb O O Yb Yb O O Yb O O O O O Yb O Yb O", "tags": "00001001110001000001110011011001110110111000011011000011100110111100100022121212221221212222211121112112212222112212212112211122222111111211111111111111111111111111", "positions_angstrom": [[8.664, 9.329, 6.226], [10.185, 8.838, 6.165], [7.684, 6.596, 6.079], [7.259, 2.282, 8.505], [7.515, 8.222, 11.723], [2.057, 10.131, 6.147], [5.978, 1.662, 7.711], [2.575, 5.314, 10.741], [3.981, 6.715, 12.388], [2.835, 2.357, 9.105], [9.453, 3.037, 5.232], [3.985, 9.291, 7.622], [4.941, 5.082, 6.252], [10.1, 10.4, 9.325], [10.035, 4.465, 7.481], [1.264, 8.725, 8.211], [8.048, 9.364, 7.746], [1.68, 3.224, 8.278], [7.469, 8.053, 8.546], [4.915, 7.71, 14.466], [3.687, 7.393, 9.719], [3.288, 10.53, 10.848], [6.226, 5.941, 5.736], [8.746, 0.332, 5.616], [5.276, 4.382, 9.166], [3.879, 6.236, 10.842], [8.416, 2.32, 7.39], [9.537, 1.095, 10.249], [4.17, 3.238, 9.21], [5.539, 1.998, 6.165], [4.389, 0.881, 5.895], [0.395, 6.201, 12.197], [0.138, 8.06, 10.516], [7.908, 1.437, 9.754], [3.386, 0.126, 6.936], [3.602, 10.324, 12.416], [0.278, 4.943, 9.858], [2.026, 5.938, 6.1], [6.786, 9.593, 12.067], [5.43, 6.682, 13.362], [6.752, 3.683, 9.142], [6.88, 1.986, 5.243], [7.811, 8.13, 5.478], [4.512, 8.522, 8.923], [0.859, 4.606, 8.395], [2.942, 1.622, 10.582], [3.228, 0.592, 13.839], [1.22, 8.806, 6.589], [1.07, 5.052, 11.249], [5.174, 5.335, 10.453], [9.922, 4.499, 5.852], [8.8, 5.603, 5.457], [1.813, 5.718, 7.7], [5.887, 7.891, 8.405], [10.501, 7.821, 12.121], [-0.001, 2.312, 10.503], [6.528, 7.049, 12.202], [4.932, 5.23, 7.856], [3.539, 5.602, 5.634], [1.916, 9.812, 10.477], [3.05, 9.883, 14.94], [0.9, 5.006, 5.336], [4.521, 9.81, 10.018], [0.709, 9.247, 9.611], [7.823, 8.084, 10.105], [8.943, 8.029, 12.474], [4.967, 3.49, 5.941], [1.839, 7.519, 5.846], [1.018, 8.499, 13.123], [8.409, 1.913, 5.818], [7.998, 6.759, 7.694], [3.024, 1.074, 8.18], [6.112, 6.24, 21.933], [7.224, 4.491, 21.642], [4.512, 1.208, 19.351], [9.945, 0.988, 21.445], [0.634, 6.178, 19.733], [7.554, 2.742, 23.456], [3.265, 1.157, 17.72], [4.746, 2.738, 23.408], [9.944, 4.484, 21.44], [3.448, 0.988, 23.031], [1.13, 3.937, 12.394], [1.976, 0.987, 21.639], [7.226, 0.993, 21.643], [9.208, 7.535, 16.076], [0.86, 2.738, 21.922], [5.964, 8.343, 18.105], [0.862, 9.738, 21.924], [2.304, 9.739, 23.454], [2.303, 2.74, 23.447], [8.7, 4.488, 23.029], [0.862, 6.237, 21.922], [9.853, 4.425, 19.221], [0.694, 2.778, 19.833], [7.372, 6.624, 16.234], [6.113, 9.742, 21.931], [8.463, 4.227, 17.206], [10.028, 7.818, 19.256], [5.809, 6.375, 19.851], [4.696, 0.991, 21.448], [4.382, 7.852, 19.291], [7.068, 6.459, 18.219], [8.699, 0.99, 23.031], [7.556, 6.239, 23.458], [7.478, 9.9, 17.275], [9.998, 2.739, 23.401], [4.746, 6.239, 23.407], [1.974, 7.988, 21.64], [6.11, 2.741, 21.932], [4.177, 9.788, 19.534], [9.359, 6.003, 14.739], [3.448, 7.987, 23.032], [3.446, 4.488, 23.031], [9.989, 0.928, 19.337], [9.943, 7.987, 21.441], [4.746, 9.738, 23.404], [0.464, 9.618, 19.76], [2.303, 6.238, 23.453], [8.644, 6.054, 19.387], [5.884, 2.814, 19.786], [8.702, 7.988, 23.032], [7.556, 9.744, 23.458], [8.44, 8.093, 17.989], [2.052, 2.712, 18.202], [3.316, 7.986, 17.519], [4.695, 7.988, 21.448], [9.998, 6.236, 23.397], [4.695, 4.488, 21.449], [1.975, 4.49, 21.636], [9.998, 9.733, 23.4], [6.015, 10.143, 15.843], [8.397, 10.443, 18.974], [8.731, 9.358, 15.762], [3.312, 2.812, 19.761], [6.999, 2.855, 17.975], [3.287, 6.169, 19.394], [7.224, 7.992, 21.648], [6.313, 1.518, 15.126], [4.44, 4.54, 19.328], [4.543, 1.461, 14.196], [8.745, 2.674, 19.127], [0.596, 4.177, 17.587], [6.243, 3.224, 16.039], [0.621, 5.092, 14.224], [4.146, 9.832, 16.798], [8.002, 1.423, 16.582], [9.756, 2.64, 16.466], [9.165, 0.63, 11.775], [10.111, 3.19, 14.513], [2.806, 7.863, 14.142], [0.132, 2.04, 12.786], [6.019, 4.712, 18.062], [5.873, 5.247, 13.891], [7.09, 1.015, 11.878], [0.477, 1.39, 17.634], [5.978, 0.958, 18.031], [1.958, 6.3, 15.289], [0.249, 7.369, 17.381], [3.241, 4.238, 17.649], [2.115, 6.159, 17.461], [7.431, 1.994, 13.605], [7.466, 4.833, 15.134], [1.858, 1.383, 13.672]]}, "run_times": ["melt and quench of 2 cells with the learned potential PET-MAD, 64 runs (164 atoms): 2,050 to 5,884 s each on 4 vCPUs (AMD EPYC, Intel Xeon).", "r²SCAN relaxation in VASP, 128 runs (164 atoms): 921 to 14,231 s each on 16 vCPUs (AMD EPYC, Intel Xeon).", "HSE06 single point in VASP, 4 runs (164 atoms): 1,206 to 1,840 s each on 16 vCPUs (AMD EPYC)."]}